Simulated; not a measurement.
{"formula": "CoTi2O5", "space_group": "Cmcm", "property": "effective masses", "method": {"name": "r²SCAN+U without spin–orbit coupling or phonons, as the bare bands' conductivity masses, averaged over each edge's carriers at 300 K", "program": "The DFT code and BoltzTraP2 26.3.1", "known_error": "We have no test on magnets, whose masses depend strongly on the functional and the U."}, "notes": ["A carrier's mass is the harmonic mean over directions.", "The distance to the next band is the least at one k-point, among the states within 0.1 eV of the edge.", "The moments are held in their order, which a real crystal may have lost at 300 K. Another order, even of nearly the same energy, can halve or double a heavy mass.", "Values are capped at 50 mₑ. A heavier mass is only rough, and the interpolation's noise can make it far too light.", "These masses can depend strongly on the U, and with the same U two codes differed by a quarter in one of our tests. Real carriers in such a crystal may hop as small polarons, which are left out.", "The remaining notes are on the crystal's structure and ground state.", "In our tests on oxides, the gap in r²SCAN with a U missed measured ones by 0.5 eV on average, and was about as often too wide as too narrow.", "r²SCAN+U can choose the wrong magnetic order, or give one to a crystal that really has none."], "structure": {"cell": {"a": 3.725, "b": 9.754, "c": 10.114}, "sites": [["Co", "4c", 0, 0.1906, 0.25], ["Ti", "8f", 0, 0.1337, 0.5673], ["O", "4c", 0, 0.786, 0.25], ["O", "8f", 0, 0.0466, 0.1114], ["O", "8f", 0, 0.3137, 0.0599]], "relaxed_in": "r²SCAN+U (U = 2.3 eV on Co and 1.4 eV on Ti)", "starting_structure": "a calculated one from the Materials Project"}, "values": {"electron_mass_mₑ": 3.0, "electron_masses_by_direction_mₑ": {"along a": 1.3, "along c": 4.4, "along b": "over 50"}, "electron_density_of_states_mass_mₑ": 6.6, "effective_density_of_conduction_states_at_300_K_per_cm3": 4.2e+20, "distance_to_the_next_conduction_band_of_its_spin_eV": 0.0, "hole_mass_mₑ": 2.7, "hole_masses_by_direction_mₑ": {"along b": 1.8, "along a": 2.8, "along c": 5.5}, "hole_density_of_states_mass_mₑ": 3.6, "effective_density_of_valence_states_at_300_K_per_cm3": 1.7e+20, "distance_to_the_next_valence_band_of_its_spin_eV": 0.0}, "ground_state": {"method": "r²SCAN+U", "program": "dft", "energy_above_hull_meV_per_atom": 0, "magnetic_order": "antiferromagnetic"}, "notes_on_the_results": {"notes": ["Electrons: 1.29 mₑ along a, 4.38 along c and 460 along b, with a harmonic mean of 2.98. Their density-of-states mass, with all bands and valleys, is 6.58 mₑ. At the edge's own wavevector, the next band of its spin lies 0.36 eV higher. Among the states within 0.1 eV of the edge, that vertical distance falls to zero.", "The magnetic cell is twice as large as the crystal's primitive cell. That folds the bands, so the next band can be the same one, brought from another wavevector."]}, "run_times": {"this_property": ["r²SCAN+U single point with band energies, 7 runs (32 atoms, 120 k-points, spin-polarised): from 28 s (bands at 2 k-points) to 2.1 min (bands at 287 k-points) on 16 vCPUs (AMD EPYC), summing to 10 min.", "BoltzTraP2, band interpolation and Boltzmann transport (32 atoms, 16 bands, 678 irreducible k-points): 27 s on 4 vCPUs (AMD EPYC).", "Together these used 2.7 vCPU-hours."]}}